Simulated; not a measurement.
{"formula": "ScZr2Zn2", "space_group": "Cmcm", "property": "relaxed structure and formation energy", "method": {"name": "r²SCAN", "program": "dft", "known_error": "On alloys and other crystals with few anions or none in our tests, it missed measured formation enthalpies by 0.05 eV per atom and volumes by 1.5% on average. Its competing phases and elements may have used any of our builds. Put on one zero, their energies agreed within 0.13 meV per atom in nine of ten, but about one magnetic run in fifty ended in another state."}, "notes": ["A learned potential took the relaxation's first steps, and DFT finished it. No distortion of lower symmetry was looked for, except any that an order of spins or orbitals brings, so the crystal may be unstable against one.", "The hull is built from a list of measured and predicted phases of these elements, in the same method. Most of those were relaxed by a learned potential and then loosely by DFT, which in a few left the potential's cell as it was.", "In our tests the cohesive energies of 22 transition metals missed by 0.4 eV per atom on average, and a compound carries its elements' errors in proportion.", "The states at the Fermi level are averaged over about 0.1 eV.", "A label such as Zr1 counts that element's sites, in the structure's order.", "The formation energy is relative to hcp Sc (ferromagnetic in r²SCAN, unlike the real metal; the moments lower that metal by about 40 meV per Sc atom), ω-Zr (lower in r²SCAN than its usual form) and hcp Zn.", "Our list of phases has no other structure of this formula, so none was compared."], "values": {"formation_energy_eV_per_atom": -0.264, "energy_above_hull_meV_per_atom": 29, "cohesive_energy_eV_per_atom": 3.93, "band_gap_eV": 0.0, "states_at_fermi_level_per_eV_per_atom": 0.66, "unenhanced_sommerfeld_coefficient_mJ_per_K2_per_mol_of_atoms": 1.56, "density_g_per_cm3": 6.12, "volume_Å3_per_atom": 19.45, "magnetic_order": "none", "dimensions_of_bonding": 3, "is_polar": false, "nearest_neighbours_Å": {"Zr–Zn": 2.8, "Sc–Zn": 2.88}, "neighbours": {"Sc": "6 Zn (2 at 2.88 and 4 at 2.91 Å), 6 Zr (2 at 3.18, 2 at 3.39 and 2 at 3.47 Å) and 2 Sc at 3.31 Å", "Zr1": "2 Zn at 2.91 Å, 6 Zr (4 at 3.01 and 2 at 3.31 Å) and 4 Sc (2 at 3.18 and 2 at 3.39 Å) [anticuboctahedron]", "Zr2": "8 Zn (2 at 2.80, 4 at 2.90 and 2 at 2.93 Å), 4 Zr (2 at 3.26 and 2 at 3.31 Å) and 2 Sc at 3.47 Å", "Zn1": "4 Zr (2 at 2.80 and 2 at 2.91 Å), 4 Sc at 2.91 Å and 4 Zn (2 at 3.16 and 2 at 3.31 Å)", "Zn2": "2 Sc at 2.88 Å, 6 Zr (4 at 2.90 and 2 at 2.93 Å) and 4 Zn (2 at 3.16 and 2 at 3.31 Å)"}, "lowest_mixture_of_other_formulas": [{"formula": "ZrZn", "space_group": "Pm-3m", "share_of_atoms": 0.444, "formation_energy_eV_per_atom": -0.322, "structure_is_from": "the Materials Project"}, {"formula": "ScZn", "space_group": "Pm-3m", "share_of_atoms": 0.356, "formation_energy_eV_per_atom": -0.407, "structure_is_from": "the Materials Project"}, {"formula": "ScZr8", "space_group": "P6/mmm", "share_of_atoms": 0.2, "formation_energy_eV_per_atom": -0.02, "structure_is_by_analogy": true}], "energy_above_that_mixture_meV_per_atom": 29}, "structure": {"cell": {"a": 3.313, "b": 24.751, "c": 4.743}, "sites": [["Sc", "4c", 0, 0.1475, 0.25], ["Zr", "4c", 0, 0.7668, 0.25], ["Zr", "4c", 0, 0.9549, 0.25], ["Zn", "4c", 0, 0.3635, 0.25], ["Zn", "4c", 0, 0.5524, 0.25]], "relaxed_in": "r²SCAN", "before_relaxation": {"source": "a calculated one from the Alexandria database", "space_group": "Cmcm", "cell": {"a": 3.307, "b": 24.928, "c": 4.779}, "sites": [["Sc", "4c", 0, 0.1482, 0.25], ["Zr", "4c", 0, 0.7661, 0.25], ["Zr", "4c", 0, 0.9555, 0.25], ["Zn", "4c", 0, 0.3633, 0.25], ["Zn", "4c", 0, 0.5532, 0.25]]}}, "notes_on_the_results": {"notes": ["No lower state came from starting with parallel or opposed spins."]}, "run_times": {"relaxation_and_ground_state": ["The learned potential PET-MAD, first guess at the structure, which DFT may not use (10 atoms): 10 s on 4 vCPUs (AMD EPYC).", "r²SCAN single point, 4 runs (10 atoms): from 18 s (336 k-points, light settings) to 35 s (80 k-points, spin-polarised) on 4 vCPUs (AMD EPYC), summing to 1.7 min.", "r²SCAN single point, 8 runs (spin-polarised, light settings): from 7 s (10 atoms, 336 k-points) to 49 s (20 atoms, 192 k-points) on 16 vCPUs (AMD EPYC), summing to 3.5 min.", "r²SCAN relaxation (10 atoms, 336 k-points, 6 steps): 15 s on 16 vCPUs (AMD EPYC).", "r²SCAN single point with band energies (10 atoms, 336 k-points, bands at 227 k-points): 12 s on 16 vCPUs (AMD EPYC).", "Together these used 70 vCPU-minutes."]}}